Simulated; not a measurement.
{"formula": "Ca8Ag2Al", "space_group": "C2/m", "property": "plasma frequency and Fermi velocity", "method": {"name": "r²SCAN", "program": "The DFT code and BoltzTraP2 26.3.1", "known_error": "In our tests on 28 metals, its plasma frequencies missed the measured ones by 13% in the median and were mostly too high, most of all in the magnets Fe and FeSn, at 1.7 and 2.6 times the measured."}, "notes": ["BoltzTraP2 interpolated the bands from 1256 irreducible k-points. The sums over the Fermi surface are at 300 K, without spin–orbit coupling. The plasma frequency is Drude's, unscreened. All electrons are taken to have one mean free path λ, which isn't calculated. Correlations that make electrons heavier are left out."], "structure": {"cell": {"a": 9.384, "b": 13.933, "c": 5.759, "beta": 105.05}, "sites": [["Ca", "4g", 0, 0.2355, 0], ["Ca", "4i", 0.3694, 0, 0.1829], ["Ca", "8j", 0.1943, 0.1272, 0.5861], ["Ag", "4h", 0, 0.317, 0.5], ["Al", "2a", 0, 0, 0]], "relaxed_in": "r²SCAN", "starting_structure": "a calculated one from the Alexandria database"}, "values": {"plasma_frequency_eV": 2.42, "rms_fermi_velocity_1e5_m_per_s": 3.51, "resistivity_times_mean_free_path_1e-16_ohm_m2": 31.4, "lowest_plasma_frequency_eV": 2.19, "highest_plasma_frequency_eV": 2.55, "resistivity_times_mean_free_path_along_best_axis_1e-16_ohm_m2": 29.5, "resistivity_times_mean_free_path_along_worst_axis_1e-16_ohm_m2": 36.0}, "ground_state": {"method": "r²SCAN", "program": "dft", "energy_above_hull_meV_per_atom": 72, "magnetic_order": "none"}, "notes_on_the_results": {"notes": ["The plasma frequency is 2.55 eV along b, 2.51 at 2° from a and 2.19 at 2° from the normal to the ab plane, with a root mean square of 2.42. On their own k-mesh, these sums have 0.60 states per eV and atom at the Fermi level.", "The resistivity times λ is 36.0 × 10⁻¹⁶ Ω m² at 11° from the normal to the ab plane and 29.5 across that direction, with a harmonic mean of 31.4."]}, "run_times": {"this_property": ["r²SCAN single point with band energies, 7 runs (11 atoms, 150 k-points): from 12 s (bands at 63 k-points) to 54 s (bands at 1,256 k-points) on 16 vCPUs (AMD EPYC), summing to 3.0 min.", "BoltzTraP2, band interpolation and Boltzmann transport, 4 runs (11 atoms, 8 bands): from 3 s (63 irreducible k-points) to 9 s (1,256 irreducible k-points) on 4 vCPUs (AMD EPYC), summing to 20 s.", "Together these used 49 vCPU-minutes."]}}